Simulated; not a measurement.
{"formula": "Sc2TaCo9", "space_group": "R-3m", "property": "relaxed structure and formation energy", "method": {"name": "r²SCAN", "program": "dft", "known_error": "On magnetic metals in our tests, it missed measured formation enthalpies by 0.08 eV per atom and volumes by 2% on average. Its competing phases and elements may have used any of our builds. Put on one zero, their energies agreed within 0.13 meV per atom in nine of ten, but about one magnetic run in fifty ended in another state."}, "notes": ["A learned potential took the relaxation's first steps, and DFT finished it. No distortion of lower symmetry was looked for, except any that an order of spins or orbitals brings, so the crystal may be unstable against one.", "The values with spin–orbit coupling rest on a further run, with no atom moved and the spins started along c. All the others leave it out.", "The hull is built from a list of measured and predicted phases of these elements, in the same method. Most of those were relaxed by a learned potential and then loosely by DFT, which in a few left the potential's cell as it was.", "In our tests the cohesive energies of 22 transition metals missed by 0.4 eV per atom on average, and a compound carries its elements' errors in proportion.", "The states at the Fermi level are averaged over about 0.1 eV.", "A label such as Co1 counts that element's sites, in the structure's order.", "The formation energy is relative to hcp Sc (ferromagnetic in r²SCAN, unlike the real metal; the moments lower that metal by about 40 meV per Sc atom), bcc Ta and ferromagnetic fcc Co (lower in r²SCAN than its usual form).", "Our list of phases has no other structure of this formula, so none was compared.", "r²SCAN puts the magnetic metals Cr, Fe and Co too low in energy beside many of their compounds, so one that has been made can seem unstable, most of all where that element is among its competing phases. In our tests, the formation energies of CoSb, Co₂P, Zr₂Co, HfCo₂, FeGe, FeSi and Cr₃Si lay about 0.1 to 0.2 eV per atom above measured ones, but those of Pt's alloys with Cr or Fe (CrPt₃, FePt, FePt₃ and Fe₃Pt) lay about as far below.", "r²SCAN can give a metal moments that are too large, or that the real one lacks, and can choose the wrong order."], "values": {"formation_energy_eV_per_atom": -0.085, "energy_above_hull_meV_per_atom": 87, "cohesive_energy_eV_per_atom": 4.96, "band_gap_eV": 0.0, "states_at_fermi_level_per_eV_per_atom": 1.1, "unenhanced_sommerfeld_coefficient_mJ_per_K2_per_mol_of_atoms": 2.6, "density_g_per_cm3": 8.62, "volume_Å3_per_atom": 12.86, "magnetic_order": "ferromagnetic", "kind_of_order_is_decided_in_this_method": true, "net_moment_μB_per_formula_unit": 11.82, "formation_energy_with_spin_orbit_eV_per_atom": -0.086, "band_gap_with_spin_orbit_eV": 0.0, "states_at_fermi_level_with_spin_orbit_per_eV_per_atom": 1.1, "dimensions_of_bonding": 3, "is_polar": false, "nearest_neighbours_Å": {"Co–Co": 2.36, "Ta–Co": 2.74, "Sc–Co": 2.75}, "neighbours": {"Sc": "12 Co (6 at 2.75, 3 at 2.81 and 3 at 2.95 Å), 3 Sc at 3.01 Å and 1 Ta at 3.34 Å", "Ta": "18 Co (6 at 2.74 and 12 at 3.07 Å) and 2 Sc at 3.34 Å", "Co1": "6 Co at 2.43 Å and 6 Sc at 2.81 Å [icosahedron]", "Co2": "9 Co (3 at 2.38, 3 at 2.39 and 3 at 2.74 Å) and 3 Ta at 2.74 Å", "Co3": "7 Co at 2.36 to 2.43 Å, 3 Sc (2 at 2.75 and 1 at 2.95 Å) and 2 Ta at 3.07 Å [icosahedron]"}, "lowest_mixture_of_other_formulas": [{"formula": "ScCo2", "space_group": "Fd-3m", "share_of_atoms": 0.5, "formation_energy_eV_per_atom": -0.275, "structure_is_from": "the Materials Project"}, {"formula": "Co", "share_of_atoms": 0.333}, {"formula": "TaCo", "space_group": "Pm-3m", "share_of_atoms": 0.167, "formation_energy_eV_per_atom": -0.207, "structure_is_from": "the Materials Project"}], "energy_above_that_mixture_meV_per_atom": 87}, "structure": {"cell": {"a": 4.748, "c": 23.711}, "sites": [["Sc", "6c", 0, 0, 0.1407], ["Ta", "3a", 0, 0, 0], ["Co", "3b", 0, 0, 0.5], ["Co", "6c", 0, 0, 0.3337], ["Co", "18h", 0.166, 0.834, 0.2512]], "relaxed_in": "r²SCAN", "before_relaxation": {"source": "a calculated one from the Alexandria database", "space_group": "R-3m", "cell": {"a": 4.743, "c": 23.839}, "sites": [["Sc", "6c", 0, 0, 0.1391], ["Ta", "3a", 0, 0, 0], ["Co", "3b", 0, 0, 0.5], ["Co", "6c", 0, 0, 0.3346], ["Co", "18h", 0.1651, 0.8349, 0.2512]]}}, "run_times": {"relaxation_and_ground_state": ["The learned potential PET-OMat, first guess at the structure, which DFT may not use (12 atoms): 9 s on 4 vCPUs (AMD EPYC).", "r²SCAN single point, 2 runs (12 atoms, spin-polarised): 22 s (64 k-points) and 49 s (242 k-points, light settings) on 4 vCPUs (Intel Xeon).", "r²SCAN relaxation, 4 runs (spin-polarised): from 25 s (12 atoms, 256 k-points, 6 steps) to 78 s (12 atoms, 256 k-points, 11 steps) on 16 vCPUs (Intel Xeon), summing to 3.3 min.", "r²SCAN single point, 8 runs (12 atoms, light settings): from 11 s (242 k-points) to 43 s (242 k-points, spin-polarised) on 4 vCPUs (Intel Xeon), summing to 3.6 min.", "r²SCAN single point, 11 runs (spin-polarised): from 9 s (24 atoms, 121 k-points, light settings) to 3.3 min (24 atoms, 128 k-points, light settings) on 16 vCPUs, summing to 9.3 min.", "r²SCAN single point with band energies (12 atoms, 784 k-points, bands at 154 k-points, spin-polarised): 61 s on 16 vCPUs (Intel Xeon).", "r²SCAN single point with density of states (12 atoms, 108 k-points, 864-point k-mesh for the density of states, spin-polarised): 23 s on 16 vCPUs (Intel Xeon).", "r²SCAN+SOC single point with density of states (12 atoms, 108 k-points, 864-point k-mesh for the density of states): 49 s on 16 vCPUs (Intel Xeon).", "Together these used 4.3 vCPU-hours."]}}